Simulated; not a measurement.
{"formula": "SnHBr3", "space_group": "P2_1/c", "property": "Bader charges", "method": {"name": "r²SCAN+rVV10, with Bader's analysis of the density", "program": "our DFT code", "known_error": "In our tests on over 100 crystals, our DFT code's and VASP's mean charges of an element differed by 0.01 e in the median, and by about 0.3 e at most, in perchlorates, where our DFT code's match a calculation with all the electrons."}, "notes": ["Sites are numbered by element in the order of the structure's list, and are given only where an element's atoms differ by 0.05 e or more.", "A Bader charge is not an oxidation state: in a salt it's usually smaller, and in an alloy it also counts how the atoms share the space.", "Our own script averages the atoms' charges, and gives any maximum of the density on a bond between two like atoms of a non-metal or metalloid to those atoms.", "The values leave out spin–orbit coupling.", "The remaining notes are on the crystal's structure and ground state.", "The gap of a halide in r²SCAN+rVV10 is typically 25 to 35% too narrow, by our tests."], "caution": "The crystal's structure or ground state is in some doubt; see the notes after the results.", "values": {"mean_charges_e": {"Sn": 1.19, "H": 0.2, "Br": -0.46}, "charges_of_unlike_sites_e": {"Br1": -0.59, "Br2": -0.58, "Br3": -0.22}, "mean_basin_volumes_Å3": {"Sn": 25.2, "H": 5.3, "Br": 37.7}}, "structure": {"cell": {"a": 7.591, "b": 6.88, "c": 11.485, "beta": 106.15}, "sites": [["Sn", "4e", 0.104, 0.2374, 0.1006], ["H", "4e", 0.3964, 0.6748, 0.8795], ["Br", "4e", 0.0273, 0.1179, 0.3631], ["Br", "4e", 0.2472, 0.5922, 0.4662], ["Br", "4e", 0.5068, 0.0285, 0.6702]], "relaxed_in": "r²SCAN+rVV10", "starting_structure": "a calculated one from the Alexandria database"}, "ground_state": {"method": "r²SCAN+rVV10", "program": "our DFT code", "energy_above_hull_meV_per_atom": 47, "magnetic_order": "none"}, "notes_on_the_results": {"notes": ["The remaining notes are on the crystal's structure and ground state.", "The crystal's relaxation moved far from the starting structure."]}, "run_times": {"this_property": ["Our DFT code, r²SCAN+rVV10 single point with Bader charges (20 atoms, 72 k-points): 16 s on 16 vCPUs (Intel Xeon)."]}}